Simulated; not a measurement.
{"formula": "Rb2KLaBr6", "space_group": "P2_1/c", "property": "relaxed structure and formation energy", "method": {"name": "r²SCAN+rVV10", "program": "dft"}, "notes": ["A learned potential took the relaxation's first steps, and DFT finished it. No distortion of lower symmetry was looked for, except any that an order of spins or orbitals brings, so the crystal may be unstable against one.", "The hull is built from a list of measured and predicted phases of these elements, in the same method. Most of those were relaxed by a learned potential and then loosely by DFT, which in a few left the potential's cell as it was.", "A label such as Br1 counts that element's sites, in the structure's order.", "The formation energy is relative to bcc Rb, bcc K, double hcp La and solid Br₂.", "Our list of phases has no other structure of this formula, so none was compared.", "The gap of a halide in r²SCAN+rVV10 is typically 25 to 35% too narrow, by our tests."], "values": {"formation_energy_eV_per_atom": -2.109, "energy_above_hull_meV_per_atom": 43, "cohesive_energy_eV_per_atom": 3.68, "band_gap_eV": 4.67, "gap_is_direct": true, "least_direct_gap_eV": 4.67, "density_g_per_cm3": 3.59, "volume_Å3_per_atom": 38.28, "magnetic_order": "none", "dimensions_of_bonding": 3, "is_polar": false, "nearest_neighbours_Å": {"La–Br": 2.93, "K–Br": 3.17, "Rb–Br": 3.39}, "neighbours": {"Rb": "8 Br at 3.39 to 4.15 Å [1 more Br at 4.76 Å]", "K": "6 Br (2 at 3.17, 2 at 3.21 and 2 at 3.22 Å) [KBr₆ octahedron, angles 85 to 95°]", "La": "6 Br (2 at 2.93 and 4 at 2.94 Å) [LaBr₆ octahedron]", "Br1": "1 La at 2.94 Å, 1 K at 3.21 Å and 3 Rb (1 at 3.42, 1 at 3.65 and 1 at 3.89 Å)", "Br2": "1 La at 2.94 Å, 1 K at 3.22 Å and 3 Rb (1 at 3.45, 1 at 3.61 and 1 at 4.15 Å)", "Br3": "1 La at 2.93 Å, 1 K at 3.17 Å and 2 Rb at 3.39 and 3.40 Å"}, "lowest_mixture_of_other_formulas": [{"formula": "Rb2LaBr5", "space_group": "Pnma", "share_of_atoms": 0.8, "formation_energy_eV_per_atom": -2.195, "structure_is_from": "the Materials Project"}, {"formula": "KBr", "space_group": "Fm-3m", "share_of_atoms": 0.2, "formation_energy_eV_per_atom": -1.979, "structure_is_from": "the Materials Project"}], "energy_above_that_mixture_meV_per_atom": 43}, "structure": {"cell": {"a": 7.799, "b": 8.61, "c": 13.576, "beta": 122.87}, "sites": [["Rb", "4e", 0.2098, 0.0891, 0.747], ["K", "2a", 0, 0, 0], ["La", "2d", 0.5, 0, 0.5], ["Br", "4e", 0.136, 0.1767, 0.4452], ["Br", "4e", 0.2672, 0.7076, 0.4339], ["Br", "4e", 0.3869, 0.0457, 0.2582]], "relaxed_in": "r²SCAN+rVV10", "before_relaxation": {"source": "a calculated one from the Alexandria database", "space_group": "P2_1/c", "cell": {"a": 8.195, "b": 8.684, "c": 14.112, "beta": 124.03}, "sites": [["Rb", "4e", 0.215, 0.0755, 0.744], ["K", "2a", 0, 0, 0], ["La", "2d", 0.5, 0, 0.5], ["Br", "4e", 0.1549, 0.1852, 0.4438], ["Br", "4e", 0.2543, 0.7183, 0.4308], ["Br", "4e", 0.3882, 0.0475, 0.2638]]}}, "notes_on_the_results": {"notes": ["No moments survive from a start with parallel spins.", "The band gap is direct, at the zone-boundary point k = (0.5, 0, 0). Here k is in the reciprocal axes of the conventional cell."], "on_the_method": {"known_error": "On compounds with a large volume per atom in our tests, it missed measured formation enthalpies by 0.06 eV per atom and volumes by 1.7% on average. Its competing phases and elements may have used any of our builds. Put on one zero, their energies agreed within 0.13 meV per atom in nine of ten, but about one magnetic run in fifty ended in another state."}}, "run_times": {"relaxation_and_ground_state": ["The learned potential PET-MAD, first guess at the structure, which DFT may not use (20 atoms): 12 s on 4 vCPUs (Intel Xeon).", "r²SCAN+rVV10 single point (20 atoms, 12 k-points, spin-polarised): 8 s on 16 vCPUs (AMD EPYC).", "r²SCAN+rVV10 relaxation, 2 runs (20 atoms): 11 s (60 k-points, 2 steps) and 28 s (12 k-points, 6 steps) on 16 vCPUs.", "r²SCAN+rVV10 single point with band energies, 2 runs (20 atoms, 12 k-points): 14 s (bands at 52 k-points) and 19 s (bands at 57 k-points) on 16 vCPUs (AMD EPYC).", "Together these used 22 vCPU-minutes."]}}